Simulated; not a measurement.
{"formula": "VO2", "space_group": "C2/m", "property": "infrared spectrum", "method": {"name": "r²SCAN+U (U = 1 eV on V), from the harmonic vibrations at Γ and the Born charges, with those charges from Berry phases, and with the electronic permittivity in PBEsol+U (U = 2.4 eV on V)", "program": "dft", "known_error": "In our tests of r²SCAN on 200 measured infrared and Raman lines of 41 crystals, half of the frequencies were within 1.6% and nine in ten within 7%, soft ones worst, but no intensity was compared with a measurement; none of those tests was on a magnet."}, "notes": ["By symmetry, the optical modes are 10Ag + 8Bg, seen in Raman spectra alone; and 6Au + 9Bu, seen in infrared spectra alone.", "The lines are at their harmonic, transverse frequencies, and a negative one is imaginary. Stability away from Γ wasn't calculated. Intensities are areas, averaged over directions and for a mole of the formula as it's written. A relative one has the largest as 100, and is null where symmetry forbids the line. Brackets give the direction of the field that is absorbed. Only the main shares of the kinetic energy are given. A line with no motion named may still stretch bonds.", "The remaining notes are on the crystal's structure and ground state.", "A real form can lie above another if it is made at high pressure or temperature. DFT can also misrank two forms, as r²SCAN puts rutile above anatase, and hcp Co above bcc.", "r²SCAN+U can choose the wrong magnetic order, or give one to a crystal that really has none.", "A U can give moments to a compound with one d electron that really has none, as it does the metal SrVO₃, and VO₂, whose ions really pair."], "caution": "Some of these results are doubtful; see the notes after them.", "structure": {"cell": {"a": 8.878, "b": 5.993, "c": 4.458, "beta": 90.48}, "sites": [["V", "4g", 0, 0.2396, 0], ["V", "4i", 0.2582, 0, 0.4866], ["O", "4i", 0.0972, 0, 0.7979], ["O", "4i", 0.3956, 0, 0.1997], ["O", "8j", 0.149, 0.2561, 0.2984]], "relaxed_in": "r²SCAN+U (U = 1 eV on V)", "starting_structure": "a calculated one from the Materials Project"}, "values": {"infrared_active_lines": 15, "strongest_line_cm-1": null, "as_calculated_for_the_unstable_structure": {"strongest_line_cm-1": null, "its_intensity_km_per_mol": null, "total_intensity_km_per_mol": 7852, "highest_polar_longitudinal_frequency_cm-1": 786, "lines": [{"frequency_cm-1": -88, "symmetry": "Bu (⊥ b)", "relative_intensity": 100, "raman_active": false, "kinetic_energy": "O 62%, V 38%", "motion": "stretches V–O"}, {"frequency_cm-1": -38, "symmetry": "Bg", "relative_intensity": null, "raman_active": true, "kinetic_energy": "V 90%"}, {"frequency_cm-1": 158, "symmetry": "Au (∥ b)", "relative_intensity": 5, "raman_active": false, "kinetic_energy": "V 87%"}, {"frequency_cm-1": 161, "symmetry": "Ag", "relative_intensity": null, "raman_active": true, "kinetic_energy": "O 96%"}, {"frequency_cm-1": 172, "symmetry": "Ag", "relative_intensity": null, "raman_active": true, "kinetic_energy": "V 94%"}, {"frequency_cm-1": 195, "symmetry": "Au (∥ b)", "relative_intensity": 60, "raman_active": false, "kinetic_energy": "O 61%, V 39%", "motion": "stretches V–O"}, {"frequency_cm-1": 201, "symmetry": "Bg", "relative_intensity": null, "raman_active": true, "kinetic_energy": "V 84%, O 16%"}, {"frequency_cm-1": 203, "symmetry": "Bu (⊥ b)", "relative_intensity": 66, "raman_active": false, "kinetic_energy": "O 64%, V 36%"}, {"frequency_cm-1": 211, "symmetry": "Ag", "relative_intensity": null, "raman_active": true, "kinetic_energy": "V 83%, O 17%"}, {"frequency_cm-1": 239, "symmetry": "Ag", "relative_intensity": null, "raman_active": true, "kinetic_energy": "O 83%, V 17%"}, {"frequency_cm-1": 242, "symmetry": "Bg", "relative_intensity": null, "raman_active": true, "kinetic_energy": "O 78%, V 22%"}, {"frequency_cm-1": 306, "symmetry": "Bu (⊥ b)", "relative_intensity": 2, "raman_active": false, "kinetic_energy": "O 93%"}, {"frequency_cm-1": 312, "symmetry": "Au (∥ b)", "relative_intensity": 3, "raman_active": false, "kinetic_energy": "O 98%"}, {"frequency_cm-1": 355, "symmetry": "Bu (⊥ b)", "relative_intensity": 2, "raman_active": false, "kinetic_energy": "V 59%, O 41%"}, {"frequency_cm-1": 372, "symmetry": "Bg", "relative_intensity": null, "raman_active": true, "kinetic_energy": "O 97%"}, {"frequency_cm-1": 388, "symmetry": "Ag", "relative_intensity": null, "raman_active": true, "kinetic_energy": "O 99%"}, {"frequency_cm-1": 415, "symmetry": "Bu (⊥ b)", "relative_intensity": 9, "raman_active": false, "kinetic_energy": "V 78%, O 22%"}, {"frequency_cm-1": 422, "symmetry": "Ag", "relative_intensity": null, "raman_active": true, "kinetic_energy": "V 71%, O 29%"}, {"frequency_cm-1": 426, "symmetry": "Bg", "relative_intensity": null, "raman_active": true, "kinetic_energy": "O 51%, V 49%", "motion": "stretches V–O"}, {"frequency_cm-1": 442, "symmetry": "Ag", "relative_intensity": null, "raman_active": true, "kinetic_energy": "O 98%"}, {"frequency_cm-1": 457, "symmetry": "Au (∥ b)", "relative_intensity": 0, "raman_active": false, "kinetic_energy": "O 91%", "motion": "stretches V–O"}, {"frequency_cm-1": 469, "symmetry": "Bu (⊥ b)", "relative_intensity": 21, "raman_active": false, "kinetic_energy": "O 80%, V 20%"}, {"frequency_cm-1": 475, "symmetry": "Au (∥ b)", "relative_intensity": 7, "raman_active": false, "kinetic_energy": "O 98%", "motion": "stretches V–O"}, {"frequency_cm-1": 483, "symmetry": "Bg", "relative_intensity": null, "raman_active": true, "kinetic_energy": "O 93%"}, {"frequency_cm-1": 492, "symmetry": "Bg", "relative_intensity": null, "raman_active": true, "kinetic_energy": "O 79%, V 21%", "motion": "stretches V–O"}, {"frequency_cm-1": 500, "symmetry": "Bu (⊥ b)", "relative_intensity": 39, "raman_active": false, "kinetic_energy": "O 94%", "motion": "stretches V–O"}, {"frequency_cm-1": 531, "symmetry": "Bu (⊥ b)", "relative_intensity": 5, "raman_active": false, "kinetic_energy": "O 74%, V 26%"}, {"frequency_cm-1": 547, "symmetry": "Ag", "relative_intensity": null, "raman_active": true, "kinetic_energy": "O 100%", "motion": "stretches V–O"}, {"frequency_cm-1": 562, "symmetry": "Bg", "relative_intensity": null, "raman_active": true, "kinetic_energy": "O 76%, V 24%", "motion": "stretches V–O"}, {"frequency_cm-1": 614, "symmetry": "Ag", "relative_intensity": null, "raman_active": true, "kinetic_energy": "O 73%, V 27%", "motion": "stretches V–O"}, {"frequency_cm-1": 666, "symmetry": "Au (∥ b)", "relative_intensity": 0, "raman_active": false, "kinetic_energy": "O 99%", "motion": "stretches V–O"}, {"frequency_cm-1": 685, "symmetry": "Bu (⊥ b)", "relative_intensity": 4, "raman_active": false, "kinetic_energy": "O 93%", "motion": "stretches V–O"}, {"frequency_cm-1": 821, "symmetry": "Ag", "relative_intensity": null, "raman_active": true, "kinetic_energy": "O 98%", "motion": "stretches V–O"}]}}, "ground_state": {"method": "r²SCAN+U", "program": "dft", "energy_above_hull_meV_per_atom": 9, "magnetic_order": "ferromagnetic", "kind_of_order_is_decided_in_this_method": false}, "notes_on_the_results": {"notes": ["HSE06 gave no electronic permittivity. The response to a field didn't converge with the k-points of our usual mesh, and no finer one was run. So PBEsol stood in for HSE06, with a U of 2.4 eV on V. In our tests PBEsol+U's value was 8 to 34% above HSE06's in seven magnets, and 81% in one with a narrow gap, so it doesn't compare well with another crystal's in HSE06.", "The mode at 88i cm⁻¹ would give the strongest line if its frequency were real. No line or strength counts as a value, since the structure is unstable.", "The Born charges, as means over directions and each element's atoms, are 6.68 for V and −3.34 for O.", "An imaginary frequency means that in r²SCAN+U the crystal would distort along that vibration. Moving the atoms along the vibration at 88i cm⁻¹ would lower the space group to Cm.", "The remaining notes are on the crystal's structure and ground state.", "The crystal lies 9 meV per atom above another structure of this formula, one from our own calculations in space group P2_1/c.", "The magnetic order is undecided, since the lowest states are too close to rank with confidence.", "The gap depends on the order: in r²SCAN+U and on the same k-points, another state, with opposed spins and no net moment, has a gap that is 0.49 eV wider."]}, "run_times": {"this_property": ["r²SCAN+U finite-difference Γ-point phonons with their ground state (12 atoms, 324 k-points, spin-polarised): 12 min on 16 vCPUs (AMD EPYC).", "r²SCAN+U single point with Berry-phase polarisation, 22 runs (12 atoms, 441 k-points, spin-polarised): 33 s to 2.4 min each on 16 vCPUs (AMD EPYC), summing to 23 min.", "HSE06 single point (12 atoms, 64 k-points, spin-polarised): 3.4 min on 16 vCPUs (AMD EPYC).", "HSE06 DFPT permittivity and Born charges with their ground state (12 atoms, 64 k-points, spin-polarised): 37 min on 16 vCPUs (AMD EPYC).", "PBEsol+U single point, 5 runs (12 atoms, spin-polarised): from 3 s (50 k-points, light settings) to 18 s (324 k-points) on 4 vCPUs (AMD EPYC), summing to 46 s.", "PBEsol+U search for the lowest filling of the orbitals, 2 runs (12 atoms, 36 k-points, spin-polarised, light settings): 2 to 22 s each on 4 vCPUs (AMD EPYC).", "PBEsol+U single point with band energies, 3 runs (12 atoms, 324 k-points, spin-polarised): from 7 s (bands at 50 k-points) to 12 s (bands at 259 k-points) on 16 vCPUs (AMD EPYC), summing to 27 s.", "PBEsol+U DFPT permittivity and Born charges with their ground state (12 atoms, 324 k-points, 800-point k-mesh for the field's response in a reduced basis, spin-polarised): 7.7 min on 16 vCPUs (AMD EPYC).", "Together these used 22 vCPU-hours."]}}